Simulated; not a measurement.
{"formula": "Cu3NiCl8", "space_group": "C2/m", "property": "band gap", "method": {"name": "HSE06, without phonons or spin–orbit coupling", "program": "dft", "known_error": "In our tests on 44 magnetic insulators of 3d metals, HSE06 missed the measured gap, mostly an edge of absorption, by 0.7 eV on average, and was usually too wide."}, "notes": ["Whether the gap is direct is judged in the zone of the magnetic cell, which is twice as large as the crystal's primitive cell and folds its bands.", "HSE06 can hold up moments and open a false gap in a compound that is really a metal, as many with one d electron or a mixed valence are.", "The remaining notes are on the crystal's structure and ground state.", "r²SCAN binds monovalent Cu in halides too weakly against divalent Cu and the metal, by 0.3 to 0.5 eV for each Cu atom in our tests against measurement. So it makes the real CuCl, CuBr and CuI unstable, and halides with less Cu too stable.", "r²SCAN+U+rVV10 can choose the wrong magnetic order, or give one to a crystal that really has none."], "values": {"band_gap_eV": 2.17, "gap_type": "indirect", "least_direct_gap_eV": 2.53, "sizes_of_the_largest_moments_within_atomic_spheres_μB": {"Ni": 1.68, "Cu": 0.67, "Cl": 0.18}}, "structure": {"cell": {"a": 12.894, "b": 6.689, "c": 6.805, "beta": 123.08}, "sites": [["Cu", "2a", 0, 0, 0], ["Cu", "4e", 0.25, 0.25, 0], ["Ni", "2b", 0, 0.5, 0], ["Cl", "4i", 0.261, 0, 0.2376], ["Cl", "4i", 0.2669, 0, 0.7797], ["Cl", "8j", 0.0058, 0.2421, 0.2422]], "relaxed_in": "r²SCAN+U+rVV10 (U = 2.4 eV on Ni)", "starting_structure": "a calculated one from the Alexandria database"}, "ground_state": {"method": "r²SCAN+U+rVV10", "program": "dft", "energy_above_hull_meV_per_atom": 17, "band_gap_eV": 0.59, "magnetic_order": "antiferromagnetic"}, "run_times": {"this_property": ["HSE06 single point with band energies (24 atoms, 15 k-points, bands at 7 k-points, spin-polarised): 94 s on 16 vCPUs (Intel Xeon)."]}}